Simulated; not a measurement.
{"formula": "Na3Rh2PuS6", "space_group": "C2/m", "property": "altermagnetism and spin splitting", "method": {"name": "r²SCAN", "program": "dft", "known_error": "Its classing of a given order agreed with a second analysis for all 137 antiferromagnets in our tests, so it is as sure as the calculated order and structure."}, "notes": ["These values belong to the calculated collinear order, which may well not be the real one, and another order would have others.", "The values leave out spin–orbit coupling.", "The remaining notes are on the crystal's structure and ground state.", "A partly filled 5f shell has several states in r²SCAN, and a calculation can end in one that is up to 0.1 eV per atom above the lowest, with another gap and another ranking of the magnetic orders.", "The moments on plutonium are the spins alone, without the orbital moment, which opposes the spin and is usually as large or larger. The real moments on plutonium, and their order, may be quite different, or they may vanish. With five 5f electrons plutonium's real moment is about 1 μB at most, and with six it is zero, so a larger spin here doesn't mean a larger real moment.", "r²SCAN puts the filled 5f levels of plutonium too high and the empty ones too low, so the real gap may be much wider than r²SCAN's.", "With spin–orbit coupling a gap in r²SCAN is usually too narrow, so it needn't be nearer the real one than the gap without.", "r²SCAN can choose the wrong magnetic order, or give one to a crystal that really has none."], "values": {"is_altermagnet": false, "largest_spin_moment_within_a_sphere_μB": 4.54}, "structure": {"cell": {"a": 6.292, "b": 10.902, "c": 7.04, "beta": 107.7}, "sites": [["Na", "2a", 0, 0, 0], ["Na", "4g", 0, 0.3412, 0], ["Rh", "4h", 0, 0.167, 0.5], ["Pu", "2d", 0, 0.5, 0.5], ["S", "4i", 0.2011, 0, 0.7096], ["S", "8j", 0.244, 0.1854, 0.2908]], "relaxed_in": "r²SCAN", "starting_structure": "a calculated one from the Alexandria database"}, "ground_state": {"method": "r²SCAN", "program": "dft", "energy_above_hull_meV_per_atom": 43, "magnetic_order": "antiferromagnetic"}, "notes_on_the_results": {"notes": ["In the calculated order, spins are opposed in 2/3 of the Pu–Pu pairs at 6.29 Å and in none at 7.04 Å. The real crystal's pattern can be another.", "It isn't an altermagnet, since a translation takes one spin's atoms to the other's, which makes the two spins' bands the same at every k-point. None of the orders that were searched is one."]}}